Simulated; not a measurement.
{"title": "Br₂ splitting its Br–Br bond, from starts over GaBr₂ and P, on bare GaP(110) (after 2 Br₂)", "sort": "a cation's further halogenation", "process": "chemical etching, by neutral molecules or atoms in a vacuum, with no ions, light or solvent", "equation": "*GaBr₂ + Br₂(g) → *GaBr₂–Br + Br (on 1 P), where Br65 is shared with Ga53", "notation": "A star marks an atom that is bound to the rest of the solid, a dot a dangling bond, and (g) one molecule or atom in the gas. A cation is written with every halogen that touches it, shared ones included, and without its other anions, so that isn't its valence.", "surface": "bare GaP(110). The surface had already been through *Ga + *P + Br₂(g) → *Ga–Br + *P–Br. Then came *GaBr + *P + Br₂(g) → *GaBr–Br + *P–Br. Each earlier step gave the lowest such product that a search found, whatever its barrier. A freer search of one of those steps ended with another bond broken, and the search for this step didn't start from that form, whatever its energy.", "molecules": ["Br₂, bromine"], "series": [{"series": "A molecule parts over two of the surface's atoms (the etchant: Br₂; the proton's relay: none; the earlier steps: 2 × Br₂ on one cation; the atoms to which its halves are drawn: a cation and P)", "what_changes": "the surface and its site", "here": "bare GaP(110); Ga and P"}, {"series": "A molecule parts over two of the surface's atoms (the etchant: Br₂; the proton's relay: none; the surface: bare GaP(110); the atoms to which its halves are drawn: Ga and P; the earlier steps' gas: Br₂)", "what_changes": "the number of earlier steps on that atom", "here": "2"}, {"series": "A molecule parts over two of the surface's atoms (the etchant: X₂; the proton's relay: none; the surface: bare GaP(110); the earlier steps: 2 × X₂ on one Ga; the atoms to which its halves are drawn: Ga and P)", "what_changes": "the halogen X", "here": "Br"}], "method": {"slab": "The slab was cut from the bulk crystal, with 5 atomic layers and a bare, relaxed back. The lowest 2 are held. For this record DFT relaxed all but the 24 held atoms of the slab's 64 (Ga₃₀P₃₀Br₄), in a periodic cell of 11.53 by 10.87 Å at 90° (1.25 nm²) that is 27.5 Å high. The cell's sides and the held atoms' places were set beforehand, with our DFT code, another plane-wave PAW code.", "dft": "Plane-wave PAW DFT in VASP 6.6.1, with a cutoff of 500 eV, a 2×2 mesh of k-points shifted from Γ by 0.5 and 0.5 of a step, Gaussian smearing of 0.01 eV and a dipole correction. Each gas is one molecule in a box, at the same cutoff. The PAW datasets are VASP's Br_GW, Ga_d and P_h, whose projectors are applied in real space on slabs. Structures were converged on r²SCAN+rVV10's own forces, to 0.03 eV/Å unless a doubt says otherwise, by our optimiser, in which a learned potential only chooses the next point. Each energy is then a single point from a fresh start, with its total moment held at a whole number. Where a closed shell on a slab had orbitals that polarise easily, or a narrow gap, a start with opposed moments was tried too, and a triplet if that won, if the gap was narrow or, in r²SCAN+rVV10, if one atom had filled and empty levels close together. A molecule with a small gap was tried at other total moments. Other methods began from r²SCAN+rVV10's moments, and on a slab kept an open shell's total. The lowest state is given, and that search can miss a lower one. The values in HSE06-D3(BJ), rev-vdW-DF2 and RPBE are such single points on r²SCAN+rVV10's structures, and not those methods' own minima or saddles. RPBE has no dispersion term, so can put a state that dispersion binds, as it does a large adsorbed molecule, far too high. Short launches in RPBE start each run, seed its spins, and print the charges of r²SCAN+rVV10's orbitals, which they then hold still. Their energies and forces, of which VASP can warn, aren't used. HSE06's exact exchange is on VASP's coarser grid (PRECFOCK = Fast), which by an estimate puts about 1% of such cases off by 0.02 to 0.05 eV, or over 10% of a small value.", "search": "Paths were searched with the potential PET-MAD (PET-MAD-S 1.6, learned from r²SCAN without spin), with D3(BJ) added. From 4 choices of reacting atoms it relaxed 112 poses with the bonds half made, tried to climb from 16 of them to saddles, and drove the bonds from 10 other starts, and found 16 paths, repeats included. 4 of the lowest paths were then tried in DFT. The record gives one that runs downhill from the gas if there is one, and otherwise the lowest, preferring those without side reactions. Each saddle has a negative curvature in DFT, and was followed down on both sides. A lower path, or another reaction altogether, may exist. Any barrier between the gas and the path's start wasn't searched for in DFT. Beside those counts, a second search from 33 new starts, with another learned potential, offered DFT one further path. The path that is given came from it.", "zero_point_terms": "They are harmonic, from the vibrations of 11 atoms at and around the reacting bonds, with all the others held. DFT's are from central differences of 0.03 Å, which soften the turning of an X–H, so that a free H₂'s or HF's reads up to about 200i cm⁻¹. "}, "known_errors": ["This sort of step hasn't been checked against measurements. Where 17 saddles from the same search were set against experiments, mostly for small molecules on silicon and metals, r²SCAN+rVV10's energy from the gas was off by 0.38 eV on average (70% of their mean size), and too low in 16. These checks, and any counts of repeated searches, are from calculations in our DFT code, another code. The quickest 26 of 28 steps that were searched afresh in both codes had the same sort of outcome, though in one a search found only a part of the path. Their r²SCAN+rVV10 barriers and other energies differed by a mean 0.018 eV (under 2%), and by at most 0.05 eV but for two reaction energies (0.13 and 0.28 eV), whose searches probably found different products. The other 2 weren't compared.", "In a random 44 steps with a whole barrier, a harder search from another seed moved that by a mean 0.04 eV (3%), and lowered no highest saddle by over 0.05 eV, but in two it found only a barrier 0.3 or 0.5 eV (5 or 48%) higher. Of eight with a partial or stray path, it lowered one by 1.05 eV (75% of those barriers' mean). Of 11 with no barrier, it gave a saddle in one. ", "Energies are electronic ones, extrapolated to no smearing, with no zero-point, thermal or entropy terms and no spin–orbit coupling. They hold for this slab and coverage, and the slab's size wasn't varied for this case.", "A surface that earlier steps prepared may not be in its lowest form. "], "doubts": ["In this step both of the molecule's halves form new bonds. A step in which one atom is taken and the rest escapes as a radical wasn't searched, and may be easier.", "Some of these results are doubtful; see the notes after them."], "reacting_bonds": {"mechanism_searched": "The molecule's Br goes to Ga. Its other Br is drawn towards P, but may end elsewhere.", "site_and_mechanism": "over two atoms that aren't bonded", "bonds_to_form": ["Ga49–Br65"], "bonds_to_break": ["Br65–Br66"], "pairs_that_the_search_drew_together": ["P60–Br66"]}, "outcome": "One saddle was found on the path. On its path the gas has already split at other atoms by the path's start, at -3.01 eV in r²SCAN+rVV10, and the way on to the named cation is uphill.", "values": [{"quantity": "barrier, for a later part of the step", "definition": "The energy of the saddle less that of the path's start.", "eV": {"r²SCAN+rVV10": 0.25, "HSE06-D3(BJ)": 0.28, "rev-vdW-DF2": 0.19, "RPBE": 0.2}, "agreement": "The slab's 3 methods with dispersion span 0.09 eV, or 36% of r²SCAN+rVV10's value.", "zero_point_term_to_add_eV": {"r²SCAN+rVV10": -0.01}}, {"quantity": "saddle's energy from the gas, for a later part of the step", "definition": "The energy of the saddle less that of the reactants apart. It's negative where the saddle lies below the gas's level.", "eV": {"r²SCAN+rVV10": -2.75, "HSE06-D3(BJ)": -2.86, "rev-vdW-DF2": -2.62, "RPBE": -1.69}, "agreement": "The slab's 3 methods with dispersion agree on the sign, and span 0.24 eV, or 9% of r²SCAN+rVV10's value. RPBE, without dispersion, has the same sign as r²SCAN+rVV10.", "zero_point_term_to_add_eV": {"r²SCAN+rVV10": 0.01}}, {"quantity": "reverse barrier, for a part of the step", "definition": "The energy of the saddle less that of the path's end.", "eV": {"r²SCAN+rVV10": 0.04, "HSE06-D3(BJ)": 0.01, "rev-vdW-DF2": 0.04, "RPBE": 0.08}, "agreement": "The slab's 3 methods with dispersion span 0.03 eV.", "zero_point_term_to_add_eV": {"r²SCAN+rVV10": 0.0}}, {"quantity": "adsorption energy"}, {"quantity": "reaction energy", "definition": "The energy of the path's end less that of the reactants apart. It's negative where the step releases energy. The product is the minimum in which this path ends, and may not be the lowest.", "eV": {"r²SCAN+rVV10": -2.8, "HSE06-D3(BJ)": -2.88, "rev-vdW-DF2": -2.65, "RPBE": -1.76}, "agreement": "The slab's 3 methods with dispersion agree on the sign, and span 0.23 eV, or 8% of r²SCAN+rVV10's value. RPBE, without dispersion, has the same sign as r²SCAN+rVV10.", "zero_point_term_to_add_eV": {"r²SCAN+rVV10": 0.01}}], "notes": ["A separate search over sites and conformers found no product of this equation alone that lies more than 0.05 eV below this path's.", "No rate is given, since the barrier or the vibrations that were calculated don't support one."], "states": {"about": "All of these are r²SCAN+rVV10's, unless a key names another method. An atom's number is its place in the cell, and a bonded neighbour is any atom within about 1.3 times the sum of the covalent radii, which at a saddle can be a mere contact. Energies count from the surface before the step, with any arriving gas far away. An imaginary wavenumber is from DFT's curvature along a direction that the optimiser's model gave, so its size is roughly a lower limit. A slab's gap and edges are those of the whole thin slab at its k-points, surface states and underside included, so they aren't the material's own. Those points omit Γ, so they can overstate even the slab's gap, and serve only to compare states. Where a molecule has no bound empty level, its LUMO is a state of its box. The dipole is the whole cell's, and is positive where its positive end is on top. Bader's charges are from VASP's smooth valence density, in basins that critic2 found, and in tests lay up to 0.23 e from those of our DFT code (about 6% of Si's, and 10% of H's). ", "in_order": [{"state": "the surface before the step", "is": "a minimum", "bonded_neighbours_Å": {"Ga49": "Br61 2.29, Br63 2.31, P55 2.46, P59 2.46", "P60": "Ga50 2.30, Ga54 2.30, Ga37 2.38"}, "bader_charges_e": {"Ga49": 1.18, "P60": -0.72}, "gap_eV": {"r²SCAN+rVV10": 1.77, "HSE06-D3(BJ)": 2.22}, "band_edges_from_the_vacuum_eV": {"r²SCAN+rVV10": {"highest_filled": -6.23, "lowest_empty": -4.47}, "HSE06-D3(BJ)": {"highest_filled": -6.51, "lowest_empty": -4.28}}, "dipole_e_Å": -0.28}, {"state": "the arriving gas", "is": "a molecule of Br₂", "lengths_Å": {"Br65–Br66": 2.29}, "bonded_neighbours_Å": {"Br65": "Br66 2.29", "Br66": "Br65 2.29"}, "bader_charges_e": {"Br65": 0.0, "Br66": 0.0}, "homo_lumo_gap_eV": {"r²SCAN+rVV10": 2.64, "HSE06-D3(BJ)": 3.7}}, {"state": "the adsorbed complex", "is": "a minimum off the path, the lowest that was found with the gas whole, which may lie at another site", "energy_eV": -0.89, "lengths_Å": {"Br65–Br66": 2.49, "Br66–Ga51": 2.56, "Br65–Br61": 2.6}, "bonded_neighbours_Å": {"Ga51": "P57 2.31, P45 2.32, P55 2.43, Br66 2.56", "Br61": "Ga49 2.45, Br65 2.60", "Br65": "Br66 2.49, Br61 2.60", "Br66": "Br65 2.49, Ga51 2.56"}, "bader_charges_e": {"Ga51": 0.91, "Br61": -0.29, "Br65": 0.01, "Br66": -0.24, "sum over the atoms from the gas": -0.23}, "gap_eV": {"r²SCAN+rVV10": 1.15, "HSE06-D3(BJ)": 1.71}, "dipole_e_Å": -0.08, "other_bonds_since_the_reactants": "Ga51–Br66 and Br61–Br65 formed"}, {"state": "the path's start", "is": "a minimum", "energy_eV": -3.01, "lengths_Å": {"Ga49–Br65": 3.98, "Br65–Br66": 3.51, "P60–Br66": 4.47}, "bonded_neighbours_Å": {"Ga49": "Br61 2.30, Br63 2.31, P59 2.43, P55 2.48", "P60": "Ga54 2.28, Ga50 2.30, Ga37 2.41", "Br65": "Ga53 2.33", "Br66": "P58 2.22"}, "bader_charges_e": {"Ga49": 1.18, "P60": -0.65, "Br65": -0.52, "Br66": -0.33, "sum over the atoms from the gas": -0.85}, "gap_eV": {"r²SCAN+rVV10": 1.84, "HSE06-D3(BJ)": 2.3}, "dipole_e_Å": -0.4, "other_bonds_since_the_reactants": "Ga53–Br65 and P58–Br66 formed"}, {"state": "the saddle", "is": "a saddle", "energy_eV": -2.75, "lengths_Å": {"Ga49–Br65": 2.86, "Br65–Br66": 3.65, "P60–Br66": 4.34}, "angles_deg": {"Br66–Br65–Ga49": 157}, "bonded_neighbours_Å": {"Ga49": "Br61 2.29, Br63 2.30, Br65 2.86, P59 2.40", "P60": "Ga54 2.28, Ga50 2.30, Ga37 2.41", "Br65": "Ga53 2.43, Ga49 2.86", "Br66": "P58 2.22"}, "bader_charges_e": {"Ga49": 1.22, "P60": -0.67, "Br65": -0.52, "Br66": -0.34, "sum over the atoms from the gas": -0.86}, "gap_eV": {"r²SCAN+rVV10": 1.87, "HSE06-D3(BJ)": 2.32}, "dipole_e_Å": -0.26, "other_bonds_since_the_reactants": "Ga53–Br65 and P58–Br66 formed, and Ga49–P55 parted"}, {"state": "the path's end", "is": "a minimum", "energy_eV": -2.8, "lengths_Å": {"Ga49–Br65": 2.55, "Br65–Br66": 3.58, "P60–Br66": 4.36}, "bonded_neighbours_Å": {"Ga49": "Br61 2.29, Br63 2.30, Br65 2.55, P59 2.42", "P60": "Ga54 2.28, Ga50 2.30, Ga37 2.41", "Br65": "Ga53 2.52, Ga49 2.55", "Br66": "P58 2.23"}, "bader_charges_e": {"Ga49": 1.25, "P60": -0.68, "Br65": -0.5, "Br66": -0.35, "sum over the atoms from the gas": -0.85}, "gap_eV": {"r²SCAN+rVV10": 1.86, "HSE06-D3(BJ)": 2.32}, "dipole_e_Å": -0.22, "other_bonds_since_the_reactants": "Ga53–Br65 and P58–Br66 formed, and Ga49–P55 parted"}]}, "structures": {"about": "Positions in Å of the reacting groups and the atoms that hold them, with the vacuum along +z. The minima and saddles are r²SCAN+rVV10's. The slab is periodic in its plane, so two bonded atoms may be printed a cell apart.", "the path's start": "Ga37 2.00 -2.65 12.10; Ga49 3.85 0.90 15.20; Ga50 3.83 -5.05 13.54; Ga53 -0.06 0.11 13.97; Ga54 0.26 -5.33 13.57; P55 5.87 1.58 13.94; P58 -1.97 -4.38 13.80; P59 1.89 1.55 13.91; P60 1.94 -3.91 14.15; Br61 4.23 -1.30 15.75; Br63 3.89 2.16 17.14; Br65 0.36 -0.79 16.08; Br66 -2.22 -3.12 15.60", "the saddle": "Ga37 2.01 -2.65 12.09; Ga49 3.21 0.57 15.52; Ga50 3.84 -5.05 13.54; Ga53 -0.12 0.16 13.88; Ga54 0.25 -5.31 13.54; P55 5.71 1.51 13.98; P58 -1.96 -4.36 13.80; P59 1.80 1.59 13.86; P60 1.94 -3.91 14.14; Br61 4.32 -1.42 15.76; Br63 3.61 1.93 17.32; Br65 0.68 -0.66 16.03; Br66 -2.07 -3.01 15.56", "the path's end": "Ga37 2.01 -2.65 12.08; Ga49 2.84 0.40 15.75; Ga50 3.84 -5.05 13.54; Ga53 -0.14 0.21 13.82; Ga54 0.24 -5.32 13.54; P55 5.72 1.51 13.97; P58 -1.97 -4.37 13.80; P59 1.81 1.58 13.90; P60 1.93 -3.91 14.14; Br61 4.23 -1.42 15.76; Br63 3.35 1.80 17.50; Br65 0.56 -0.69 16.07; Br66 -2.09 -3.03 15.57"}, "notes_on_the_results": {"doubts": ["At the path's start Br65–Br66 parted already. No saddle was located for that, and one may lie higher.", "One of the potential's lowest adsorbed complexes reacted as DFT relaxed it, by this step or another, so there may be a way with no barrier."]}, "run_times": ["search for the lowest product with the learned potential PET-MAD and D3(BJ), 4 runs (62 to 66 atoms): 106 to 126 s each on 16 vCPUs (AMD EPYC, Intel Xeon).", "r²SCAN+rVV10 relaxation in VASP, with the learned potential PET-MAD choosing the steps (60 atoms): 1,284 s on 16 vCPUs (AMD EPYC).", "r²SCAN+rVV10 single point in VASP, after a rough start in RPBE, 13 runs (60 to 66 atoms): 375 to 4,004 s each on 32 vCPUs (AMD EPYC, Intel Xeon).", "r²SCAN+rVV10 relaxation of a molecule in VASP, with the learned potential PET-MAD choosing the steps (2 atoms): 223 s on 8 vCPUs (AMD EPYC).", "r²SCAN+rVV10 single point of a molecule in VASP, after a rough start in RPBE (2 atoms): 199 s on 8 vCPUs (AMD EPYC).", "r²SCAN+rVV10 relaxation in VASP, with the learned potential PET-MAD choosing the steps, 9 runs (62 to 66 atoms): 588 to 3,081 s each on 32 vCPUs (AMD EPYC, Intel Xeon).", "relaxations with the learned potential PET-MAD and D3(BJ) (64 atoms): 95 s on 8 vCPUs (AMD EPYC).", "search for the step's paths with the learned potential PET-MAD and D3(BJ) (66 atoms): 880 s on 16 vCPUs (AMD EPYC).", "starts for a second search with the learned potential PET-MAD and D3(BJ) (66 atoms): 200 s on 8 vCPUs (AMD EPYC).", "searches for saddles and their ends with a learned potential, and not DFT (66 atoms): 58 s on one shared H100.", "single points on a second search's paths with the learned potential PET-MAD and D3(BJ) (66 atoms): 44 s on 4 vCPUs (AMD EPYC).", "r²SCAN+rVV10 search for saddles and their ends in VASP, with the learned potential PET-MAD choosing the steps, 3 runs (66 atoms): 6,626 to 11,223 s each on 32 vCPUs (AMD EPYC, Intel Xeon).", "rev-vdW-DF2 single point of a molecule in VASP, after a rough start in RPBE (2 atoms): 129 s on 8 vCPUs (Intel Xeon).", "RPBE single point of a molecule in VASP, after a rough start in RPBE (2 atoms): 41 s on 8 vCPUs (AMD EPYC).", "HSE06-D3(BJ) single point of a molecule in VASP, after a rough start in RPBE (2 atoms): 54 s on 8 vCPUs (Intel Xeon).", "rev-vdW-DF2 single point in VASP, after a rough start in RPBE, 5 runs (64 to 66 atoms): 213 to 403 s each on 32 vCPUs (AMD EPYC, Intel Xeon).", "RPBE single point in VASP, after a rough start in RPBE, 5 runs (64 to 66 atoms): 197 to 899 s each on 32 vCPUs (AMD EPYC).", "HSE06-D3(BJ) single point in VASP, after a rough start in RPBE, 5 runs (64 to 66 atoms): 1,533 to 4,348 s each on 32 vCPUs (AMD EPYC).", "r²SCAN+rVV10 force constants by finite differences in VASP, 5 runs (64 to 66 atoms): 7,475 to 13,128 s each on 32 vCPUs (AMD EPYC, Intel Xeon).", "r²SCAN+rVV10 force constants by finite differences in VASP (2 atoms): 281 s on 8 vCPUs (AMD EPYC)."]}